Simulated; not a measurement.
{"fragment": "NO", "formula": "NO", "face": "tetragonal WSi₂(112)", "about": "Part of a network of reactions for the thermal atomic layer deposition of WSi2 on itself. The slab was cut from the crystal at rev-vdW-DF2's lattice (a = 3.226, c = 7.858 Å), and is 8.4 Å thick, with its lowest 57% of atoms held and Si outermost. In rev-vdW-DF2 it had the lowest surface energy of 19 endings of 9 low-index faces that aren't polar, each in its smallest cell, at chemical potentials midway between those of the film's equilibria with its two neighbouring solids. In rev-vdW-DF2's tests of this slab with Cl, CO and an adatom, a finer k-mesh than the energies' moved an energy of adsorption by up to 0.005 eV (0.3%), a wider cell (where the site was the same) by 0.04 eV (2.4%), and more held layers by 0.09 eV (5.5%), where the percentages are of those energies' mean size. Its outer atoms shift off their symmetric places, in patterns that lie within 0.02 eV a cell of one another. The film is taken to be this form of the crystal, though it may grow in another, or be amorphous.", "method": "Plane-wave PAW DFT. rev-vdW-DF2 made the structures and vibrations, from starts that learned potentials proposed, and r²SCAN+rVV10, optB88-vdW and RPBE are single points on those structures. optB88-vdW is close kin to rev-vdW-DF2, so their agreement shows little, and RPBE has no dispersion, so it binds large fragments too weakly. A star marks what is adsorbed. Each fragment is alone in its cell on a clean face, where a film that grows is crowded and rough. Energies are electronic, with no zero-point energy unless they say so. The slab is W24Si60, with its lowest 48 atoms held, in a cell of 1.24 nm² by 22.5 Å, with a dipole correction. Its k-mesh is 2×2 shifted for structures and 3×3 for energies, which are extrapolated from a Gaussian smearing of 0.2 eV. Each energy had a search for lower electronic states. rev-vdW-DF2's also tested for a magnet, and the other methods have spin only where it found one. Free molecules and solids were relaxed in rev-vdW-DF2 too, in cells and meshes of their own, and each method has one cutoff for them and the slab. Atoms count as bonded within 1.22 times the sum of their covalent radii plus 0.1 Å, and hollows of different stacking aren't told apart. Wavenumbers are with the slab held still, so by the reduced mass the stretch of a bond to one of its atoms is too low, by up to about half where that atom is much the lighter.", "search": "The learned potential PET-MAD relaxed 40 starts, which were made by docking it at random sites. It then tried 16 changes to the lowest. Another learned potential relaxed 48 more starts. DFT relaxed 3 of the proposed structures.", "known_errors": ["Against 9 binding energies of H, O and small molecules on Ru, Rh and Ir, derived from measurements, the mean absolute error was 0.33 eV (29% of the mean size) in rev-vdW-DF2, 0.49 (43%) in r²SCAN+rVV10, 0.33 (29%) in optB88-vdW and 0.29 (25%) in RPBE. In rev-vdW-DF2, all of them were too strong. RPBE's error is mostly that of NH₃ and two alkanes, which it binds too weakly or not at all. In rev-vdW-DF2, 7 differences between them of over 0.2 eV (0.61 on average) were 25% off, and 100% had the right sign. So rev-vdW-DF2 missed our pass mark (0.2 eV and 25%, with differences under 50% off and 85% right in sign). Trends between faces are barely tested. No measured case had a halogen, a precursor or a large ligand, or was on Mo or a compound.", "A random 75 early fragments were searched again, about three times as hard and from another seed. In rev-vdW-DF2 that found a state over 0.1 eV lower (3% of a mean formation energy) in 6 of them, by at most 0.8 eV. The larger ones among them had had about 50 to 65 starts on PET-MAD, where later ones have 112."], "first_starts_that_became_something_else_on_PET-MAD": {"N* + O*": 2}, "adsorption_energy_eV": {"reaction": "NO(g) → NO*", "unpaired_electrons_in_the_gas": 1, "rev-vdW-DF2": -2.66, "r²SCAN+rVV10": -2.72, "optB88-vdW": -2.71, "RPBE": -1.87, "range": "0.85 eV, 34% of their mean size (0.06 eV without RPBE)", "signs": "agree"}, "formation_energy_eV": {"reaction": "NH3(g) + H2O(g) → NO* + 2.5 H2(g)", "rev-vdW-DF2": 1.55, "r²SCAN+rVV10": 1.74, "optB88-vdW": 1.39, "RPBE": 2.23, "range": "0.84 eV, 49% of their mean size (0.35 eV without RPBE)", "signs": "agree"}, "desorption": {"about": "Whole, by detailed balance with an ideal gas, assuming that every collision sticks with no barrier, on 15 sites a nm². It may react sooner. The adsorbate's atoms vibrate harmonically on a rigid slab, with imaginary modes and those under 50 cm⁻¹ raised to that, which understates the entropy of what is loosely bound.", "°C": [200, 300, 400], "rev-vdW-DF2_zero_point_change_on_adsorbing_eV": 0.06, "free_energy_of_adsorption_at_10_Pa_eV": {"rev-vdW-DF2": [-1.38, -1.12, -0.86], "r²SCAN+rVV10": [-1.44, -1.18, -0.92], "optB88-vdW": [-1.43, -1.16, -0.9], "RPBE": [-0.58, -0.32, -0.06]}, "log10_rate_constant_per_s": {"rev-vdW-DF2": [-10.5, -5.7, -2.3], "r²SCAN+rVV10": [-11.2, -6.2, -2.8], "optB88-vdW": [-11.0, -6.1, -2.7], "RPBE": [-2.0, 1.3, 3.7], "range": [9.2, 7.5, 6.5], "range_without_RPBE": [0.7, 0.5, 0.5]}}, "in_rev-vdW-DF2": {"bonded": "N to 2 Si; O to 1 Si", "bonds_to_the_slab_Å": {"N1–Si(s)": [1.76, 1.83], "O2–Si(s)": [1.73]}, "own_bonds_Å": {"N1–O2": 1.46}, "bader_charge_e": -2.24, "bader_charges_e": {"N1": -1.29, "O2": -0.95}, "work_function_eV": {"clean": 4.63, "with_it": 4.78}, "largest_move_of_a_slab_atom_Å": 0.49, "wavenumbers_cm-1": "204 313 433 501 671 757", "poses_and_their_eV_above_it_on_the_structures_mesh": [["N to 2 Si; O to 1 Si", 0.0], ["N to 2 Si and 1 W; O to 1 Si", 0.22]], "structure_Å": "N1 0.00 0.00 0.92; O2 1.38 -0.25 1.31; Si(s) -0.62 -1.08 -0.33; Si(s) -0.66 1.46 0.05; Si(s) 2.11 -1.23 0.07"}, "doubts": ["Some of these results are doubtful; see the notes after them."], "notes_on_the_results": {"doubts": ["It moves distant atoms of the slab by up to 0.43 Å, so its energy may include a change of the face itself."]}, "run_times": ["a search for a fragment's poses with the learned potential PET-MAD (86 atoms): 187 s on 16 vCPUs (AMD EPYC).", "relaxations with a learned potential, and not DFT (86 atoms): 5 s on one shared H100.", "rev-vdW-DF2 relaxation of a slab, 4 runs (84 to 86 atoms): 26 to 228 s each on 16 vCPUs (AMD EPYC, Intel Xeon).", "rev-vdW-DF2 single point on a slab, with a search for lower electronic states, 3 runs (84 to 86 atoms): 18 to 300 s each on 16 vCPUs (AMD EPYC).", "r²SCAN+rVV10 single point on a slab, with a search for lower electronic states, 2 runs (84 to 86 atoms): 68 to 676 s each on 16 vCPUs (AMD EPYC, Intel Xeon).", "optB88-vdW single point on a slab, with a search for lower electronic states, 2 runs (84 to 86 atoms): 23 to 145 s each on 16 vCPUs (AMD EPYC, Intel Xeon).", "RPBE single point on a slab, with a search for lower electronic states, 2 runs (84 to 86 atoms): 18 to 122 s each on 16 vCPUs (AMD EPYC, Intel Xeon).", "rev-vdW-DF2 force constants of an adsorbate by finite differences in the DFT code (86 atoms): 279 s on 16 vCPUs (Intel Xeon)."]}